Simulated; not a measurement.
{"material": "amorphous Si₅₆Al₃₆Mg₈ oxide", "nominal_atomic_percent": {"Al": 13.14, "Mg": 2.92, "O": 63.5, "Si": 20.44}, "how_its_cells_were_made": "The learned potential PET-MAD-S 1.6 cooled 6 melts of about 101 atoms (starting temperature 3900 to 4300 K) at 87 to 95 K/ps, with its pressure corrected to DFT's, to 45% of their starting temperature, and then to 300 K in a few ps. VASP, in r²SCAN+rVV10 without spin, then relaxed each glass's atoms and volume at 0 K. Springs kept the hot anions from pairing. So fast a quench leaves more disorder than a real glass has, and the composition may really crystallise or unmix.", "cell": "Number 3 of 6. One cell's values scatter about the glass's.", "atoms_in_the_cell": {"Al": 14, "Mg": 3, "O": 66, "Si": 21}, "structure": {"method": "A learned potential's quench, last relaxed in r²SCAN+rVV10 by our DFT code.", "cubic_cell_side_angstrom": 10.916, "positions_angstrom": {"Al": [[10.85, 4.39, 10.32], [10.01, 10.71, 10.53], [9.36, 6.61, 3.45], [5.28, 2.51, 10.66], [9.07, 10.23, 6.35], [10.3, 6.09, 7.91], [6.25, 10.78, 1.35], [4.59, 9.11, 3.44], [1.1, 4.47, 4.14], [2.27, 9.84, 9.65], [5.86, 8.07, 7.6], [8.6, 2.93, 10.73], [3.01, 1.44, 8.96], [2.04, 1.62, 3.58]], "Mg": [[3.06, 10.19, 6.3], [5.36, 5.38, 6.86], [3.71, 6.32, 3.72]], "O": [[10.21, 10.32, 5.05], [0.63, 2.23, 2.71], [4.34, 3.16, 6.75], [4.17, 6.33, 10.8], [0.39, 6.62, 6.66], [5.34, 1.08, 6.42], [4.78, 10.28, 4.7], [1.13, 7.51, 1.54], [8.79, 2.22, 4.11], [6.98, 9.56, 0.42], [6.64, 3.12, 2.88], [9.02, 4.94, 3.96], [5.06, 0.95, 0.58], [10.71, 2.77, 0.03], [1.55, 8.78, 5.49], [4.83, 6.79, 8.25], [7.34, 10.14, 5.93], [8.97, 2.43, 1.6], [0.91, 9.72, 3.01], [2.62, 10.85, 8.11], [2.88, 8.22, 9.37], [3.03, 1.01, 2.32], [10.61, 0.38, 1.08], [6.92, 8.68, 8.79], [4.96, 9.44, 6.98], [2.72, 5.52, 8.75], [4.15, 5.2, 5.32], [5.35, 7.63, 3.94], [6.92, 1.44, 8.16], [2.79, 5.54, 1.97], [9.16, 4.77, 10.75], [9.69, 8.98, 7.44], [6.53, 5.37, 4.29], [0.43, 5.03, 2.64], [2.05, 2.87, 8.92], [0.24, 4.62, 8.57], [8.63, 5.58, 7.82], [2.88, 0.51, 10.48], [10.55, 7.21, 9.22], [7.72, 7.04, 10.65], [2.52, 9.64, 0.9], [8.5, 3.51, 6.19], [2.02, 4.18, 6.63], [6.46, 3.87, 7.66], [4.69, 2.08, 8.97], [8.8, 3.08, 8.73], [7.42, 5.27, 1.64], [1.86, 6.08, 4.6], [5.04, 5.22, 2.29], [1.84, 0.35, 4.86], [7.99, 7.54, 4.03], [9.12, 9.22, 10.06], [0.42, 9.85, 9.55], [9.36, 0.71, 7.39], [2.59, 3.24, 4.36], [4.13, 3.69, 0.32], [1.11, 5.37, 0.09], [10.64, 7.47, 4.22], [8.87, 1.04, 10.0], [10.9, 3.59, 5.1], [9.5, 6.76, 1.69], [6.43, 7.02, 6.27], [6.9, 2.94, 10.77], [3.07, 8.27, 3.13], [7.28, 0.6, 2.5], [4.77, 9.99, 1.93]], "Si": [[0.77, 10.02, 4.6], [10.61, 1.94, 1.46], [3.58, 0.13, 1.11], [7.86, 2.05, 2.82], [9.33, 3.61, 4.8], [5.78, 10.49, 5.99], [5.6, 2.27, 7.55], [1.23, 5.9, 1.57], [3.33, 3.89, 5.73], [4.05, 5.13, 0.98], [8.1, 4.11, 7.6], [6.5, 4.72, 2.81], [6.66, 6.97, 4.65], [1.83, 4.28, 8.22], [3.59, 6.77, 9.33], [8.49, 6.02, 0.72], [10.25, 8.72, 8.9], [8.48, 1.45, 8.45], [1.88, 8.78, 2.14], [0.87, 7.22, 5.27], [7.56, 8.59, 10.23]]}}, "density": {"method": "The volume that VASP's r²SCAN+rVV10 gave after the learned potential's quench.", "known_error": "It was 4% from the measured density (root mean square) in 45 oxide glasses and dense films.", "g_per_cm3": 2.68}, "thermal_conductivity": {"method": "Calculated by the harmonic theory of Allen and Feldman, in r²SCAN+rVV10 without spin, by our plane-wave PAW DFT code. That relaxed the cell's atoms again at its volume, to 0.003 eV/Å, and found its force constants by perturbation theory, at 500 eV and Γ. They were interpolated to 4×4×4 wavevectors, with the long-ranged forces of the Born charges. A mode's diffusivity sums its couplings to the others by the heat flux, and we gave that sum's delta function a Gaussian's standard deviation of 1.4 meV, which is four spacings of the lower half of the modes. The modes have Bose–Einstein statistics, and the structure is frozen at every temperature. Anharmonicity, the long free paths of sound waves, any electrons' heat and a film's interfaces are left out.", "known_error": "It usually reads low, and it failed its check on films. For about 55 bulk oxide glasses at room temperature, it gave a median 0.8 of the measured value, and 0.65 to 1.1 for eight in ten. About a quarter of those were measured as diffusivities, which we multiplied by our own heat capacities. For 19 oxide and nitride films the median was 0.8 too, but that range was 0.5 to 1.6, and it predicted the changes between one laboratory's films no better than assuming none. In–Zn and In–Ga–Zn oxides read 0.45 to 0.75, and no oxide of Hf or Zr could be checked. Other temperatures are nearly unchecked, and the cold values can be much lower still, as Si₃N₄'s was at 100 K.", "at_300_k_w_per_m_k": 1.09, "along_x_y_and_z_at_300_k_w_per_m_k": [1.12, 1.11, 1.02], "by_temperature_w_per_m_k": {"100 K": 0.494, "150 K": 0.717, "200 K": 0.879, "250 K": 0.997, "300 K": 1.09, "400 K": 1.2, "500 K": 1.28, "600 K": 1.32}}, "dielectric_response": {"method": "Perturbation theory in r²SCAN+rVV10 by our DFT code, on a shifted 2×2×2 mesh, with the ions' part from the harmonic modes at Γ. One soft mode can dominate that part in a cell.", "known_error": "These weren't themselves checked against measurements. In 356 oxide cells both constants were a median 2% above those of a method in VASP, whose static constant erred by about 25% against measured oxides. That one was 1.6 to 1.8 times too high for five of nine films with much La or Zr, and only 0.4 to 0.6 of the four highest measured constants, those of Nb₂O₅, SrTa₂O₆, LaLuO₃ and a bismuth borate.", "electronic_dielectric_constant": 2.47, "static_dielectric_constant": 6.01, "mean_born_charges_e": {"Al": 2.76, "Mg": 2.07, "O": -1.7, "Si": 3.2}}, "run_times": ["r²SCAN+rVV10 relaxation, perturbation theory with a field and Allen–Feldman sums in our DFT code (104 atoms): 385 s on 16 vCPUs (AMD EPYC)."]}